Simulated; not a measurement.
{"formula": "Hg3OCl4", "space_group": "P2_13", "property": "lattice thermal conductivity", "of": {"temperature_K": 600}, "method": {"name": "the phonons' Boltzmann equation with three-phonon, four-phonon and isotope scattering, and wave-like tunnelling between branches, on forces from r²SCAN", "program": "The DFT code, phono3py 4.13 and FourPhonon 1.3, with our own scripts for the force constants", "known_error": "In our tests near 300 K, some in PBEsol, crystals that were too anharmonic for this method or had imaginary modes came out at 0.3 to 4 times the measured value."}, "notes": ["An element's sites are numbered in the order in which the structure lists them.", "Wavevectors q are in the reciprocal axes of the conventional cell.", "The values leave out spin–orbit coupling.", "The remaining notes are on the crystal's structure and ground state.", "The gap of a halide in r²SCAN is typically 25 to 35% too narrow, by our tests."], "caution": "Some of these results are doubtful; see the notes after them.", "structure": {"cell": {"a": 9.316}, "sites": [["Hg", "12b", 0.0174, 0.268, 0.4288], ["O", "4a", 0.9296, 0.9296, 0.9296], ["Cl", "4a", 0.321, 0.321, 0.321], ["Cl", "12b", 0.0565, 0.5861, 0.2236]], "relaxed_in": "r²SCAN", "starting_structure": "a measured one from the Crystallography Open Database"}, "values": {"conductivity_W_per_m_K": null}, "ground_state": {"method": "r²SCAN", "program": "dft", "energy_above_hull_meV_per_atom": 0, "magnetic_order": "none"}, "notes_on_the_results": {"notes": ["The conductivity isn't settled, since in displacements as large as thermal motion's at 600 K the cubic forces are 30.7% of the harmonic ones, and we trust force constants of the lattice at rest only up to 30%. The fitted force constants give no imaginary phonon.", "Its phonons' widths are on average 21.7% of their frequencies, counting none as over 100%, where we trust this perturbation theory only up to 8%. Without four-phonon scattering, whose calculated rates are unsure once they are so high, the mean width would be 9.9%. The solution itself came to 0.28 W/(m K), as a mean over directions. That and the figures below may be far off, and count as no values. In our tests, crystals that were too anharmonic mostly came out at 0.4 to 0.9 times their measured conductivities, but CuI at 4 times. The force constants were fitted to the forces in 46 randomly displaced supercells, with Born charges found by perturbation theory with r²SCAN.", "The heat capacity is 1.60 MJ/(m³ K). In displacements as large as classical thermal motion's, the cubic forces are 31% of the harmonic ones. The strongest bonds set that figure, which says little of a loosely held atom. Over all the modes, most of which carry little heat, the phonons' widths are on average 21.7% of their frequencies, and would be 9.9% without four-phonon scattering. Four-phonon collisions make 37% of the scattering of those that carry the heat.", "Half of the heat is carried by phonons below 15 cm⁻¹, and nine tenths below 29, in a spectrum that reaches 593 and whose widest gap runs from 341 to 577. Half is carried by free paths of over 4.8 nm, in modes that hold 0.49% of the heat capacity. Half is carried by phonons that are faster than 1.1 km/s, and half by those that live longer than 4.6 ps. These medians follow whichever modes still carry the heat, so more scattering can raise them.", "By frequency, in steps of 10 cm⁻¹ from zero, the shares of the heat are 23, 50, 17, 2, 2, 0 and 1%, with 4% above 70. By branch, counted from the lowest at each wavevector, the first 6 carry 31, 31, 22, 4, 0 and 2%, and the other 90 together 10%.", "These are the 8 modes with the largest shares of the heat on this mesh of 125 wavevectors, each with its number of equivalent wavevectors, its frequency, speed and lifetime, and their joint share: branch 3 at q = (1/5, 0, 0), ×6, 15 cm⁻¹, 1.9 km/s, 5.7 ps, 12.3%; branch 2 at q = (1/5, 0, 0), ×6, 9 cm⁻¹, 1.2 km/s, 12 ps, 10.0%; branch 2 at q = (1/5, 1/5, 0), ×12, 13 cm⁻¹, 1.2 km/s, 6.3 ps, 8.4%; branch 1 at q = (1/5, 0, 0), ×6, 8 cm⁻¹, 1.2 km/s, 9.6 ps, 8.0%; branch 3 at q = (1/5, 1/5, 0), ×12, 22 cm⁻¹, 1.6 km/s, 2.8 ps, 7.0%; branch 1 at q = (1/5, 1/5, 0), ×12, 9 cm⁻¹, 0.88 km/s, 6.8 ps, 5.2%; branch 2 at q = (1/5, 1/5, 1/5), ×8, 13 cm⁻¹, 1.1 km/s, 5.6 ps, 4.0%; branch 1 at q = (2/5, 1/5, 0), ×12, 16 cm⁻¹, 1.1 km/s, 3.9 ps, 3.4%. The modes nearest Γ also stand for the longer waves that the mesh misses, so their shares, and those of the lowest frequencies, depend on the mesh. The four-phonon rates are sampled at random, so the lifetime and share of a mode that is scattered mostly that way can be far off.", "It would be 19% higher without four-phonon scattering, the same with one isotope of each element, and the same by relaxation times. Tunnelling between modes gives 72% of it, or 0.20 W/(m K), which is left out of the shares of the heat above. Our own correction for the longest sound waves, which phono3py's mesh samples poorly, gives 6% of the conductivity. In grains of 100 nm, whose walls scatter every phonon, it is 0.27 W/(m K), or 96% as much. That includes 0.20 W/(m K) of tunnelling, which was calculated again with the walls' scattering added to the modes' widths. Of the heat in those grains, tunnelling aside, half is carried below 15 cm⁻¹ and nine tenths below 31, and the lowest three branches carry 83%. Tunnelling isn't calculated again for the mean values without four-phonon scattering and with one isotope of each element, but is held at 0.20 W/(m K).", "By the fitted force constants, the lowest optical mode at Γ is 28 cm⁻¹, with 87% of its kinetic energy on Hg and 12% on Cl (11% on Cl2); and the lowest mode of the waves that double the cell, at X, is 19 cm⁻¹, moving the atoms mostly across the wavevector, with 82% of its kinetic energy on Hg and 17% on Cl (14% on Cl2). Under 40 cm⁻¹ the fit can be off by tens of cm⁻¹, and can hide a weak instability. A mode can be low because its atoms are heavy, so these shares needn't show which atom is held most loosely.", "At 600 K its phonons are strongly damped. Heat then also shifts their frequencies, which is left out, and can change the value by a third or more.", "A separate calculation of its harmonic spectrum, by frozen waves, found no imaginary mode at its own wavevectors."]}, "run_times": {"this_property": ["Drawing of randomly displaced supercells: 2 s on 4 vCPUs (Intel Xeon).", "r²SCAN single point, 50 runs: from 15 s (96 atoms, 4 k-points) to 95 s (160 atoms, 2×2×2 k-mesh) on 16 vCPUs, summing to 33 min.", "r²SCAN DFPT permittivity and Born charges with their ground state (32 atoms, 3×3×3 k-mesh, further k-points of its own for the field's response): 36 s on 16 vCPUs (AMD EPYC).", "phono3py and FourPhonon, phonon Boltzmann transport with three-phonon scattering and randomly sampled four-phonon processes, after a fit of force constants to given forces (32 atoms, 125 three-phonon q-points): 2.4 min on 16 vCPUs (AMD EPYC).", "Together these used 9.7 vCPU-hours."]}}